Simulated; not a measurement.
{"formula": "Cm2Ta2O7Cl2", "space_group": "C2/m", "property": "band gap", "method": {"name": "HSE06, without phonons or spin–orbit coupling, but for the values that name the coupling", "program": "dft", "known_error": "We have no test on such magnets, and in our tests on four magnetic dioxides of actinides HSE06 missed the measured gap by 0.3 eV on average."}, "notes": ["Whether the gap is direct is judged in the zone of the magnetic cell, which is twice as large as the crystal's primitive cell and folds its bands.", "That is with the moments along c, and is only an estimate, since a magnet's band edges may be other states in the two methods.", "The remaining notes are on the crystal's structure and ground state.", "Nearly all the compounds of Cm from which the hull is built are copies of like elements' compounds, so a missing competing phase is likelier than usual.", "r²SCAN can choose the wrong magnetic order, or give one to a crystal that really has none."], "structure": {"cell": {"a": 15.392, "b": 3.913, "c": 6.881, "beta": 113.73}, "sites": [["Cm", "4i", 0.3068, 0, 0.3351], ["Ta", "4i", 0.0346, 0, 0.2991], ["O", "2a", 0, 0, 0], ["O", "4i", 0.0811, 0, 0.6539], ["O", "4i", 0.1755, 0, 0.4321], ["O", "4i", 0.4537, 0, 0.6616], ["Cl", "4i", 0.3214, 0, 0.9337]], "relaxed_in": "r²SCAN", "starting_structure": "a guess, made by putting other elements into another crystal's structure, with its cell estimated from like compounds, by learned potentials and a fit to DFT's volumes"}, "values": {"band_gap_eV": 4.48, "gap_type": "indirect", "least_direct_gap_eV": 4.53, "band_gap_with_spin_orbit_eV": 3.97}, "ground_state": {"method": "r²SCAN", "program": "dft", "energy_above_hull_meV_per_atom": 0, "band_gap_eV": 3.23, "band_gap_with_spin_orbit_eV": 2.72, "magnetic_order": "antiferromagnetic"}, "notes_on_the_results": {"notes": ["The gap with spin–orbit coupling is HSE06's, less the 0.51 eV that the coupling takes from the gap in r²SCAN on this structure."]}, "run_times": {"this_property": ["HSE06 single point with band energies (26 atoms, 18 k-points, bands at 11 k-points, spin-polarised): 16 min on 16 vCPUs (Intel Xeon)."]}}